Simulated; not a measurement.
{"formula": "UO3", "space_group": "P2_1/m", "property": "relaxed structure and ground state", "method": {"name": "B3LYP", "program": "dft", "in_general": "The crystal is relaxed with density functional theory in a plane-wave PAW code, using B3LYP, a hybrid functional that was fitted to molecules, with a fifth of exact exchange, with spin. DFT starts from a learned potential's guess (PET-MAD or PET-OMat) where that lies near the starting structure, and from the starting structure too where the guess goes far. A few collinear magnetic orders are tried wherever a moment survives, and the relaxation keeps the starting symmetry unless such an order lowers it. All this is at 0 K, for perfectly ordered crystals, without zero-point energy, spin–orbit coupling, a Hubbard U or long-range dispersion forces. Here r²SCAN relaxes each crystal first and searches its magnetic orders. B3LYP then relaxes it again on a coarser k-mesh, and its energy is corrected to the usual mesh by the change that r²SCAN shows between the two. In HSE06, where we tested it, that leaves an error of about 2 meV per atom in an insulator, and up to 20 in a metal. Where both functionals give a crystal no moments and a gap of over 0.15 eV, and r²SCAN shows that the coarser mesh displaces its structure, that is corrected in the same way.", "caveats": ["Elemental U has several states of the f electrons in B3LYP, and we haven't checked that the lowest is found. So a formation energy is less sure than usual."]}, "notes": ["Uranium has no stable isotope, so this crystal is radioactive.", "Elemental U has several states of the f electrons in B3LYP, and we haven't checked that the lowest is found. So a formation energy is less sure than usual."], "structure": {"cell": {"a": 4.14, "b": 14.309, "c": 10.842, "beta": 90.06}, "sites": [["U", "2a", 0, 0, 0], ["U", "2e", 0.0338, 0.25, 0.6872], ["U", "2e", 0.2473, 0.25, 0.1888], ["U", "4f", 0.4687, 0.5183, 0.3065], ["O", "2d", 0.5, 0, 0.5], ["O", "2e", 0.0341, 0.25, 0.8494], ["O", "2e", 0.0385, 0.25, 0.5262], ["O", "2e", 0.5512, 0.25, 0.0757], ["O", "2e", 0.9114, 0.25, 0.2877], ["O", "4f", 0.0148, 0.1161, 0.0642], ["O", "4f", 0.0294, 0.0428, 0.7228], ["O", "4f", 0.4234, 0.1164, 0.2832], ["O", "4f", 0.4692, 0.6587, 0.3212], ["O", "4f", 0.4754, 0.5273, 0.1096]], "relaxed_in": "B3LYP", "starting_structure": "a calculated one from the Materials Project", "before_relaxation": {"space_group": "P2_1", "cell": {"a": 4.075, "b": 14.51, "c": 10.486, "beta": 97.48}, "sites": [["U", "2a", 0.0026, 0, 0.0014], ["U", "2a", 0.1602, 0.2358, 0.343], ["U", "2a", 0.2017, 0.252, 0.8015], ["U", "2a", 0.3447, 0.516, 0.6656], ["U", "2a", 0.3854, 0.9759, 0.6992], ["O", "2a", 0.0043, 0.3843, 0.9243], ["O", "2a", 0.0177, 0.1187, 0.939], ["O", "2a", 0.0927, 0.455, 0.2278], ["O", "2a", 0.0971, 0.2404, 0.1706], ["O", "2a", 0.1527, 0.0534, 0.3279], ["O", "2a", 0.1982, 0.7441, 0.2976], ["O", "2a", 0.2248, 0.2359, 0.516], ["O", "2a", 0.2964, 0.496, 0.472], ["O", "2a", 0.3094, 0.3791, 0.7009], ["O", "2a", 0.3385, 0.6628, 0.6505], ["O", "2a", 0.3519, 0.1046, 0.7177], ["O", "2a", 0.3561, 0.8448, 0.6577], ["O", "2a", 0.4229, 0.5304, 0.8604], ["O", "2a", 0.4525, 0.7546, 0.0733], ["O", "2a", 0.4613, 0.9755, 0.9102]]}}, "values": {"volume_Å3_per_atom": 16.06, "density_g_per_cm3": 7.39, "formation_energy_eV_per_atom": -3.421, "band_gap_eV": 3.54, "least_direct_gap_eV": 3.54, "magnetic_order": "none"}, "notes_on_the_results": {"notes": ["Relaxed UO₃: space group P2_1/m, 40 atoms in the primitive cell, 16.06 Å³ per atom, 7.39 g/cm³", "The crystal began in space group P2_1 with 40 atoms in the primitive cell, and ended within 0.03 Å of this higher symmetry.", "Neighbours: U1 and U3 have 6 O (2 at 1.76 to 1.80 and 4 at 2.29 to 2.53 Å, the nearest two 173 to 180° apart) [more O from 2.95 Å]. U2 has 8 O (2 at 1.75 to 1.76, 4 at 2.44 to 2.46 and 2 at 2.99 Å, the nearest two 179° apart). U4 has 6 O at 1.95 to 2.14 Å [UO₆ octahedron, angles 80 to 104°]. O1 has 2 U at 2.12 Å (180° apart). O2, O3, O4 and O5 have 1 U at 1.75 to 1.76 Å. O6 and O8 have 2 U (1 at 1.80 to 1.95 and 1 at 2.29 to 2.53 Å) (156° apart). O7 has 4 U (2 at 2.12 to 2.13 and 2 at 2.99 to 3.07 Å, the nearest two 154° apart). O9 has 3 U (1 at 2.02, 1 at 2.44 and 1 at 2.46 Å). O10 has 3 U (1 at 2.14, 1 at 2.33 and 1 at 2.51 Å). The shortest U–U distance is 3.86 Å.", "DFT ends in this structure both from the starting structure and from a learned potential's guess. Those two relaxations were in r²SCAN, from whose result B3LYP went on.", "Formation energy: −3.421 eV per atom, from α-U (space group Cmcm) and O₂ molecules.", "Magnetism: no moments.", "r²SCAN had relaxed the crystal to 15.43 Å³ per atom.", "The first relaxation, in r²SCAN, raised the starting structure's symmetry, so B3LYP began with the higher symmetry.", "Band gap (B3LYP): 3.54 eV, direct, at the zone-boundary point k = (0, 0, 0.5). Spin–orbit coupling, which is left out, may narrow this gap, as it does those of UO₃'s forms by 0.4 to 1.0 eV (Wei et al., 2025). A uranyl group also absorbs light from about 2.5 eV (Skrodzki et al., 2018, Sci. Rep. 8, 11629), by an excitation within the group, which a band gap leaves out. On this structure r²SCAN's gap is 1.80 eV, and direct. Here k is in the reciprocal axes of the conventional cell."]}, "run_times": {"this_calculation": ["The learned potential PET-OMat, first guess at the structure, which DFT may not use (40 atoms): 12 s on 4 vCPUs (Intel Xeon).", "r²SCAN single point, 3 runs (40 atoms): from 85 s (20 k-points, spin-polarised) to 3.0 min (72 k-points) on 16 vCPUs, summing to 7.0 min.", "r²SCAN single point (40 atoms, 10 k-points): 75 s on 4 vCPUs (AMD EPYC).", "r²SCAN relaxation, 4 runs (40 atoms): from 2.5 min (72 k-points, 2 steps) to 5.5 min (20 k-points, 10 steps) on 16 vCPUs, summing to 16 min.", "B3LYP relaxation (40 atoms, 10 k-points, 10 steps): 35 min on 16 vCPUs (AMD EPYC).", "r²SCAN single point with band energies, 2 runs (40 atoms, 20 k-points): 59 s (bands at 5 k-points) and 87 s (bands at 44 k-points) on 16 vCPUs.", "B3LYP single point with band energies (40 atoms, 20 k-points, bands at 2 k-points): 7.1 min on 32 vCPUs (AMD EPYC).", "Together these used 20 vCPU-hours."]}}